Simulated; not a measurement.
{"formula": "La2Pd2O5", "space_group": "P4_2/m", "property": "point defect", "of": {"defect": "Tb on La's site"}, "method": {"name": "DD-RSH-CAM supercell at one k-point, with the atoms held where r²SCAN left them after a search in PBEsol, and corrected for its size, with the 4f electrons of Tb held in the core, as many as Tb³⁺ has", "program": "VASP 6.6.1, with our DFT code for the band gap and the permittivities, and pydefect 0.10.1 for the correction", "known_error": "This sort of defect wasn't checked systematically, but donors' levels deeper than 0.1 eV were 0.4 eV from measured ones on average, and anion vacancies' 0.2 eV; any level at which the 4f shell of Tb gains or loses an electron is missing, and so is any charge that needs one."}, "notes": ["Charges from +2 to −2 were calculated, in a supercell of 72 atoms whose images lie 11.0 Å apart. There, at one mean-value k-point, away from Γ, VASP relaxed 16 defect structures with PBEsol, and then, with r²SCAN, the best at each charge that the defect held. A relaxation stops, often at its first step in the second functional, once it is predicted to gain under 4 meV more in the first or 8 meV in the second, and that gain is counted. One that runs out of steps may have up to 50 meV left. The size correction (after Kumagai and Oba) uses a static permittivity of 17.4 to 18.0 by axis.", "VASP then ran DD-RSH-CAM on three of the defect's structures and on the perfect cell, with the atoms held. Those are the states that were stable in r²SCAN or might become so, and the hybrid hasn't tested any other charge. The valence-band top is the perfect cell's highest level, moved by r²SCAN's step from its k-point to the true top, and the gap of 3.8 eV is DD-RSH-CAM's by our DFT code. DD-RSH-CAM's share of exact exchange falls from 100% at short range to 15% at long range, which is the inverse of the crystal's electronic permittivity, and is half way between at 0.3 Å. Where a band edge is made of d levels whose shell isn't full, DD-RSH-CAM's gap can be far too wide: by 1 to 3 eV in the monoxides from MnO to NiO (Liu et al., 2020, J. Phys.: Condens. Matter 32, 015502). In our tests it is 0.7 eV too wide in TiO₂, whose shell is empty, and in LiCoO₂, whose cobalt has no moment, it is 6.5 eV where HSE06 gives 4.2.", "The 4f electrons of Tb are held in the core, so any band edge, level or trapping that they would bring is left out.", "An electron that might trap itself beside it wasn't sought. Only the nearest neighbours are listed, so longer bonds may be left out.", "The remaining notes are on the crystal's structure and ground state.", "In our tests on compounds of Rh, Ir, Pd, Pt or Au with oxygen or a halogen, the gap in r²SCAN was typically 30 to 50% narrower than HSE06's, which may itself be too wide."], "caution": "Some of these results are doubtful; see the notes after them.", "structure": {"cell": {"a": 6.711, "c": 5.625}, "sites": [["La", "4j", 0.1078, 0.2632, 0], ["Pd", "4j", 0.4052, 0.6898, 0], ["O", "2e", 0, 0, 0.25], ["O", "8k", 0.2018, 0.5944, 0.2423]], "relaxed_in": "r²SCAN", "starting_structure": "a measured one from the Crystallography Open Database"}, "values": {"host_band_gap_eV": 3.77, "stable_charges": null, "transition_levels": [{"charges": "+1/0", "above_valence_band_eV": null, "below_conduction_band_eV": null}]}, "ground_state": {"method": "r²SCAN", "program": "our DFT code", "energy_above_hull_meV_per_atom": 0, "magnetic_order": "none"}, "notes_on_the_results": {"notes": ["The study in r²SCAN has these doubts. A hole traps itself beside it by 0.28 eV, and in the perfect crystal by 0.23 eV, so the defect hardly binds it, and the energy and levels at a charge of +1 aren't counted. The hybrid ran only on its structures, so a level beside a charge of +1 isn't settled here either.", "As the Fermi level rises through the gap, the defect's charge seems to go from +1 to 0. (+1/0) isn't settled, and came out 0.59 eV above the valence-band top and 3.18 eV below the conduction-band bottom. No negative state was found to be stable in the gap.", "Counting from the valence-band top, the study from r²SCAN's energies, in HSE06's gap of 2.9 eV, has (+1/0) at 0.28 eV. That puts (+1/0) 2.59 eV below HSE06's conduction-band bottom. That study's energy at a charge of +1 isn't plain r²SCAN's, whose self-interaction tends to spread a carrier. The trapped hole's energy is taken from its orbital, as calculated in the same structure without that carrier. Not all of that study's levels are settled.", "At a charge of 0, it has 8 O at 2.25 to 2.66 Å, where La had 8 O at 2.37 to 2.68 Å. At a charge of +1, with one unpaired electron and 84% of the atoms' spin on two Pd, it has 8 O at 2.23 to 2.70 Å, where La had 8 O at 2.37 to 2.68 Å.", "At a charge of +2, DD-RSH-CAM leaves a force of 1.0 eV/Å, net of any in the perfect cell, on an atom of a localised state that misses being stable by 0.07 eV, so that state might gain up to some tenths of an eV by relaxing."]}, "run_times": {"this_property": ["Our DFT code, r²SCAN DFPT permittivity and Born charges with their ground state (18 atoms, 54 k-points, further k-points of its own for the field's response): 22 s on 16 vCPUs (AMD EPYC).", "Our DFT code, RPA@r²SCAN dielectric matrix at one q-point with its ground state (18 atoms, 2 k-points, 1,057 empty bands, 150 eV screening cutoff): 23 s on 16 vCPUs (AMD EPYC).", "Our DFT code, DD-RSH-CAM single point (18 atoms, 54 k-points): 84 s on 16 vCPUs (AMD EPYC).", "Our DFT code, DD-RSH-CAM's screened stand-in single point with band energies (18 atoms, 54 k-points, bands at 2 k-points): 2.1 min on 16 vCPUs (AMD EPYC).", "Our DFT code, r²SCAN single point (18 atoms, 36 k-points): 9 s on 4 vCPUs (AMD EPYC).", "Our DFT code, HSE06 single point with band energies (18 atoms, 54 k-points, bands at 2 k-points): 1.9 min on 16 vCPUs (AMD EPYC).", "Our DFT code, r²SCAN single point with band energies (18 atoms, 90 k-points, bands at 4 k-points): 11 s on 4 vCPUs (AMD EPYC).", "Our DFT code, r²SCAN DFPT Γ-point phonons, permittivity and Born charges with their ground state (18 atoms, 54 k-points, further k-points of its own for the field's response): 55 s on 16 vCPUs (AMD EPYC).", "pydefect, finite-size charge corrections, 20 runs: 1 to 4 s each on 4 vCPUs, summing to 49 s.", "Its runs, timed or not, include those on the perfect crystal, and the semilocal search for the defect's structures."]}}